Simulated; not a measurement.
{"formula": "Bi7O6F9", "space_group": "Aem2", "property": "Bader charges", "method": {"name": "r²SCAN, with Bader's analysis of the density", "program": "our DFT code", "known_error": "In our tests on over 100 crystals, our DFT code's and VASP's mean charges of an element differed by 0.01 e in the median, and by about 0.3 e at most, in perchlorates, where our DFT code's match a calculation with all the electrons."}, "notes": ["Sites are numbered by element in the order of the structure's list, and are given only where an element's atoms differ by 0.05 e or more.", "A Bader charge is not an oxidation state: in a salt it's usually smaller, and in an alloy it also counts how the atoms share the space.", "Our own script averages the atoms' charges, and gives any maximum of the density on a bond between two like atoms of a non-metal or metalloid to those atoms.", "The values leave out spin–orbit coupling.", "The remaining notes are on the crystal's structure and ground state.", "With spin–orbit coupling a gap in r²SCAN is usually too narrow, so it needn't be nearer the real one than the gap without."], "caution": "The crystal's structure or ground state is in some doubt; see the notes after the results.", "structure": {"cell": {"a": 5.861, "b": 41.15, "c": 5.728}, "sites": [["Bi", "4c", 0.2446, 0.25, 0], ["Bi", "8d", 0.1901, 0.1034, 0.0265], ["Bi", "8d", 0.2081, 0.1739, 0.5797], ["Bi", "8d", 0.2491, 0.029, 0.5906], ["O", "4a", 0, 0, 0.3299], ["O", "4b", 0.5, 0, 0.3025], ["O", "8d", 0.0031, 0.0764, 0.2787], ["O", "8d", 0.0159, 0.1484, 0.3124], ["F", "4c", 0.379, 0.25, 0.636], ["F", "8d", 0.0282, 0.2183, 0.2916], ["F", "8d", 0.3675, 0.1962, 0.9653], ["F", "8d", 0.3855, 0.1285, 0.6159], ["F", "8d", 0.4064, 0.0593, 0.9657]], "relaxed_in": "r²SCAN", "starting_structure": "a calculated one from the Materials Project"}, "values": {"mean_charges_e": {"Bi": 2.09, "O": -1.25, "F": -0.79}, "charges_of_unlike_sites_e": {"Bi1": 2.28, "Bi2": 2.03, "Bi3": 2.1, "Bi4": 2.04}, "mean_basin_volumes_Å3": {"Bi": 18.4, "O": 14.2, "F": 14.6}}, "ground_state": {"method": "r²SCAN", "program": "our DFT code", "energy_above_hull_meV_per_atom": 50, "magnetic_order": "none"}, "notes_on_the_results": {"notes": ["The remaining notes are on the crystal's structure and ground state.", "The crystal's relaxation moved far from the starting structure.", "Another structure of this formula, one from the Materials Project in space group Aea2, lies 20 meV per atom below the crystal.", "The ground state's band edges weren't searched for again with spin–orbit coupling, so its gap with that may be too wide.", "Without spin–orbit coupling, a wide gap in r²SCAN of an oxide of Bi is typically within about 10% of the measured edge of absorption."]}, "run_times": {"this_property": ["Our DFT code, r²SCAN single point with Bader charges (44 atoms, 80 k-points): 39 s on 16 vCPUs (AMD EPYC)."]}}